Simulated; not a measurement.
{"material": "Ni(111) on LaInO₃(001) (orthorhombic perovskite structure)", "family": "metal films on oxides and halides", "design": {"metal": "Ni(111)", "substrate": "LaInO3(001)"}, "interface": "Ni(111) on LaInO₃(001) (orthorhombic perovskite structure)", "metal_structure": "fcc", "model": "A clean film on a clean face, at 0 K. It is strained to a common cell with at least six of its atoms to a layer, and never to a smaller one or a multiple of that, even where the two lattices match, so it usually meets the face at many different sites. The work of adhesion is the work to part them, or twice the metal's surface energy if that is less. The contact angle follows from it by the Young–Dupré equation.", "method": "r²SCAN+rVV10 with PAW at 450 eV, in the DFT code. The learned potential PET-MAD searched for the face's reconstruction and the film's placing, and DFT relaxed the lowest that it found, with the ceramic's lower half held and the film's outer layers rigid. There is no dipole correction. Each material's crystal and surface energy, and an insulator's band edges, were calculated once beforehand, and aren't among this design's timed runs.", "check_against_measurements": {"summary": "The work of adhesion was compared with published wetting, mostly read at second hand (Harding 1970, Ogino 1973, Li 1992, Gladkikh 2015, and others). Nearly all is of liquid drops, whose works were divided by 0.78, the median ratio of the liquids' measured tensions to the calculated surface energies. On 46 pairs, changes were 0.73 J/m² off, against 0.84 for predicting none, but changes of substrate alone were no better than predicting none, and Fe, Co and Ni on silica came out about 1 J/m² too low. So the least change is supported only for a change of metal. A single contact angle, fitted to all pairs, does better, at 0.60. Pairs that reacted in the laboratory were left out, though some are allowed here, such as Ti on MgO. The angle was not scored, and the height and the barrier are unchecked. Three pairs that were found later, on Y₂O₃ and BaTiO₃, were missed by 0.4 to 0.6 J/m², and leave those figures nearly as they are. Only 16 of the listed crystals were compared, so the rest are unchecked, as are films of Sb, Bi and compounds.", "properties": {"work of adhesion": {"bar": "missed, with an error in a change of 0.73 J/m² where at most 0.45 was allowed, and 73% of signs right where 80% were needed", "least_change_taken_as_resolved": "0.8 J/m²"}}, "failed": {"a work of adhesion's change between two substrates": "an error in a change of 0.68 J/m², against a bar of 0.45 and 0.60 for predicting no change"}}, "known_limit": "The work to part is the strained film's, while the metal's surface energy is the unstrained one. The contact angle, the cap on the work of adhesion and any interface energy therefore mix the two, and may be biased where the strain changes the film's area by over 5%, as it does in this cell. The size of that bias wasn't calculated.", "warnings": ["The pair was screened for reactions by a potential with no spin, which can miss this metal's."], "work_of_adhesion_J_per_m2": 1.84, "work_to_part_J_per_m2": 1.84, "work_to_part_before_sides_relax_J_per_m2": 2.51, "work_to_part_by_PET_MAD_J_per_m2": 1.52, "given_back_as_sides_relax_J_per_m2": {"film": 0.14, "ceramic": 0.52}, "contact_angle_degrees": 105, "metal_surface_energy_J_per_m2": 2.47, "ceramic_surface_energy_mean_of_both_faces_J_per_m2": 1.44, "first_layer_above_highest_ceramic_atom_angstrom": 1.63, "first_layer_to_nearest_ceramic_atom": {"Ni–O": {"least_angstrom": 1.87, "mean_angstrom": 2.61, "film_atoms": 20, "film_atoms_near_the_least": 8, "near_means_within_angstrom": 0.35}, "Ni–La": {"least_angstrom": 2.92, "mean_angstrom": 3.52, "film_atoms": 20, "film_atoms_near_the_least": 6, "near_means_within_angstrom": 0.35}, "Ni–In": {"least_angstrom": 2.67, "mean_angstrom": 3.35, "film_atoms": 20, "film_atoms_near_the_least": 6, "near_means_within_angstrom": 0.35}}, "in_the_top_angstrom_of_a_cell_of_the_bare_face": "3 O, 2 La and 2 In", "area_angstrom2": 97.5, "film_principal_strains": [-0.0316, -0.032], "angle_as_laid_between_film_shortest_in_plane_bond_and_face_shortest_repeat_degrees": 0.0, "k_mesh": [3, 2, 1], "electron_barrier_with_HSE06_edges_eV": 1.69, "ceramic_HSE06_gap_on_its_mesh_eV": 4.39, "barrier_range_over_the_middle_atoms_eV": 0.44, "barrier_definition": "The bulk's HSE06 conduction edge, lined up on the electrostatic potential at the slab's middle atoms, less the slab's r²SCAN+rVV10 Fermi level. The range is the span of those atoms' line-ups. That span is between single sites of a thin, relaxed slab, and isn't the mean's error. In 173 test designs the innermost atoms alone moved the mean by at most about 0.25 eV.", "bulk_HSE06_and_r2SCAN_edges_seconds_on_16_CPUs": 162, "crystals": ["LaInO₃ is indexed in Pnma, with a = 5.934 Å, b = 8.219 Å, c = 5.718 Å, as DFT relaxed it. It started from the Crystallography Open Database's entry 2013696, which PET-MAD relaxed first."], "structure_relaxed_by_PET_MAD": {"cell_angstrom": [[0.0, 8.219, 0.0], [-11.869, 0.0, 0.0], [0.0, 0.0, 29.164]], "elements": ["O", "O", "O", "O", "O", "O", "La", "La", "In", "In", "In", "In", "La", "La", "O", "O", "O", "O", "O", "O", "O", "O", "O", "O", "O", "O", "La", "La", "In", "In", "In", "In", "La", "La", "O", "O", "O", "O", "O", "O", "O", "O", "O", "O", "O", "O", "La", "La", "In", "In", "In", "In", "La", "La", "O", "O", "O", "O", "O", "O", "O", "O", "O", "O", "O", "O", "La", "La", "In", "In", "In", "In", "La", "La", "O", "O", "O", "O", "O", "O", "Ni", "Ni", "Ni", "Ni", "Ni", "Ni", "Ni", "Ni", "Ni", "Ni", "Ni", "Ni", "Ni", "Ni", "Ni", "Ni", "Ni", "Ni", "Ni", "Ni", "Ni", "Ni", "Ni", "Ni", "Ni", "Ni", "Ni", "Ni", "Ni", "Ni", "Ni", "Ni", "Ni", "Ni", "Ni", "Ni", "Ni", "Ni", "Ni", "Ni", "Ni", "Ni", "Ni", "Ni", "Ni", "Ni", "Ni", "Ni", "Ni", "Ni", "Ni", "Ni", "Ni", "Ni", "Ni", "Ni", "Ni", "Ni", "Ni", "Ni", "Ni", "Ni", "Ni", "Ni", "Ni", "Ni", "Ni", "Ni", "Ni", "Ni", "Ni", "Ni", "Ni", "Ni", "Ni", "Ni", "Ni", "Ni", "Ni", "Ni"], "positions_angstrom": [[-2.152, 4.197, 5.5], [-8.086, 4.197, 5.5], [-2.152, 8.13, 5.5], [-8.086, 8.13, 5.5], [-11.554, 2.054, 5.646], [-5.62, 2.054, 5.646], [-3.191, 6.163, 6.271], [-9.125, 6.163, 6.271], [-6.187, 0.082, 6.353], [-0.253, 0.082, 6.353], [-6.187, 4.025, 6.353], [-0.253, 4.025, 6.353], [-3.24, 2.054, 6.011], [-9.175, 2.054, 6.011], [-5.663, 6.164, 6.522], [-11.597, 6.164, 6.522], [-4.272, 3.704, 7.445], [-10.206, 3.704, 7.445], [-4.272, 0.404, 7.445], [-10.206, 0.404, 7.445], [-1.091, 3.756, 8.256], [-7.026, 3.756, 8.256], [-1.092, 0.353, 8.255], [-7.026, 0.353, 8.255], [-2.704, 6.164, 8.518], [-8.638, 6.164, 8.518], [-5.642, 2.054, 9.151], [-11.576, 2.054, 9.151], [-2.988, 0.009, 9.166], [-8.923, 0.009, 9.166], [-2.988, 4.099, 9.167], [-8.922, 4.099, 9.167], [-0.289, 6.164, 9.259], [-6.223, 6.164, 9.259], [-3.253, 2.054, 9.793], [-9.187, 2.054, 9.793], [-4.758, 4.597, 10.318], [-10.692, 4.597, 10.318], [-4.758, 7.732, 10.318], [-10.692, 7.732, 10.318], [-1.806, 4.641, 10.916], [-7.736, 4.628, 10.928], [-1.808, 7.688, 10.917], [-7.736, 7.695, 10.927], [-0.324, 2.054, 11.465], [-6.213, 2.052, 11.476], [-3.287, 6.163, 11.96], [-9.234, 6.163, 11.984], [-5.978, 0.003, 12.057], [-0.032, 0.001, 12.044], [-5.978, 4.103, 12.057], [-0.033, 4.11, 12.043], [-2.734, 2.053, 12.209], [-8.646, 2.057, 12.176], [-5.696, 6.162, 12.631], [-11.636, 6.165, 12.664], [-4.227, 3.639, 13.274], [-10.085, 3.651, 13.144], [-4.229, 0.469, 13.283], [-10.081, 0.46, 13.143], [-1.333, 3.669, 13.734], [-7.214, 3.652, 13.824], [-1.331, 0.441, 13.735], [-7.211, 0.448, 13.828], [-2.869, 6.165, 14.354], [-8.603, 6.163, 14.335], [-5.678, 2.048, 14.823], [0.185, 2.058, 14.788], [-2.991, -0.043, 15.068], [-8.971, -0.035, 15.028], [-2.995, 4.152, 15.062], [-8.97, 4.145, 15.029], [-0.389, 6.168, 14.918], [-6.228, 6.162, 14.875], [-3.194, 2.057, 15.482], [-9.36, 2.057, 15.569], [-5.191, 4.255, 15.96], [-11.047, 4.338, 15.644], [-5.178, 8.046, 15.986], [-11.047, 8.003, 15.643], [-2.809, 14.411, 17.584], [-2.841, 10.296, 17.352], [-4.043, 8.221, 17.551], [-5.217, 14.402, 17.774], [-4.044, 12.383, 17.538], [-5.218, 10.293, 17.776], [-6.407, 8.24, 17.436], [-7.604, 14.404, 17.636], [-6.404, 12.362, 17.426], [-7.561, 10.302, 17.628], [-8.738, 8.208, 17.64], [-9.949, 14.399, 17.676], [-8.744, 12.362, 17.646], [-9.887, 10.287, 17.427], [-11.147, 8.216, 17.466], [-0.481, 14.399, 17.765], [-11.149, 12.357, 17.466], [-0.472, 10.284, 17.66], [-1.647, 8.224, 17.5], [-1.656, 12.355, 17.51], [-1.66, 15.096, 19.668], [-1.656, 10.967, 19.603], [-2.84, 8.931, 19.535], [-4.004, 15.088, 19.669], [-2.828, 13.027, 19.594], [-3.993, 10.979, 19.637], [-5.206, 8.906, 19.662], [-6.408, 15.093, 19.66], [-5.206, 13.012, 19.658], [-6.408, 10.986, 19.657], [-7.564, 8.918, 19.612], [-8.773, 15.085, 19.675], [-7.565, 13.024, 19.618], [-8.778, 10.964, 19.64], [-9.966, 8.929, 19.586], [-11.138, 15.095, 19.666], [-9.964, 13.022, 19.641], [-11.126, 10.972, 19.574], [-0.46, 8.908, 19.605], [-0.459, 12.997, 19.64], [-0.459, 7.549, 21.663], [-0.459, 11.659, 21.663], [-1.646, 9.604, 21.663], [-2.832, 7.549, 21.663], [-1.646, 13.714, 21.663], [-2.832, 11.659, 21.663], [-4.019, 9.604, 21.663], [-5.206, 7.549, 21.663], [-4.019, 13.714, 21.663], [-5.206, 11.659, 21.663], [-6.393, 9.604, 21.663], [-7.58, 7.549, 21.663], [-6.393, 13.714, 21.663], [-7.58, 11.659, 21.663], [-8.767, 9.604, 21.663], [-9.954, 7.549, 21.663], [-8.767, 13.714, 21.663], [-9.954, 11.659, 21.663], [-11.14, 9.604, 21.663], [-11.14, 13.714, 21.663], [-2.832, 14.399, 23.664], [-2.832, 10.289, 23.664], [-4.019, 8.234, 23.664], [-5.206, 14.399, 23.664], [-4.019, 12.344, 23.664], [-5.206, 10.289, 23.664], [-6.393, 8.234, 23.664], [-7.58, 14.399, 23.664], [-6.393, 12.344, 23.664], [-7.58, 10.289, 23.664], [-8.767, 8.234, 23.664], [-9.954, 14.399, 23.664], [-8.767, 12.344, 23.664], [-9.954, 10.289, 23.664], [-11.14, 8.234, 23.664], [-0.459, 14.399, 23.664], [-11.14, 12.344, 23.664], [-0.459, 10.289, 23.664], [-1.646, 8.234, 23.664], [-1.646, 12.344, 23.664]]}, "structure_relaxed_by_DFT": {"cell_angstrom": [[0.0, 8.219, 0.0], [-11.869, 0.0, 0.0], [0.0, 0.0, 29.164]], "elements": ["O", "O", "O", "O", "O", "O", "La", "La", "In", "In", "In", "In", "La", "La", "O", "O", "O", "O", "O", "O", "O", "O", "O", "O", "O", "O", "La", "La", "In", "In", "In", "In", "La", "La", "O", "O", "O", "O", "O", "O", "O", "O", "O", "O", "O", "O", "La", "La", "In", "In", "In", "In", "La", "La", "O", "O", "O", "O", "O", "O", "O", "O", "O", "O", "O", "O", "La", "La", "In", "In", "In", "In", "La", "La", "O", "O", "O", "O", "O", "O", "Ni", "Ni", "Ni", "Ni", "Ni", "Ni", "Ni", "Ni", "Ni", "Ni", "Ni", "Ni", "Ni", "Ni", "Ni", "Ni", "Ni", "Ni", "Ni", "Ni", "Ni", "Ni", "Ni", "Ni", "Ni", "Ni", "Ni", "Ni", "Ni", "Ni", "Ni", "Ni", "Ni", "Ni", "Ni", "Ni", "Ni", "Ni", "Ni", "Ni", "Ni", "Ni", "Ni", "Ni", "Ni", "Ni", "Ni", "Ni", "Ni", "Ni", "Ni", "Ni", "Ni", "Ni", "Ni", "Ni", "Ni", "Ni", "Ni", "Ni", "Ni", "Ni", "Ni", "Ni", "Ni", "Ni", "Ni", "Ni", "Ni", "Ni", "Ni", "Ni", "Ni", "Ni", "Ni", "Ni", "Ni", "Ni", "Ni", "Ni"], "positions_angstrom": [[-2.152, 4.197, 5.5], [-8.086, 4.197, 5.5], [-2.152, 8.13, 5.5], [-8.086, 8.13, 5.5], [-11.554, 2.054, 5.646], [-5.62, 2.054, 5.646], [-3.191, 6.163, 6.271], [-9.125, 6.163, 6.271], [-6.187, 0.082, 6.353], [-0.253, 0.082, 6.353], [-6.187, 4.025, 6.353], [-0.253, 4.025, 6.353], [-3.24, 2.054, 6.011], [-9.175, 2.054, 6.011], [-5.663, 6.164, 6.522], [-11.597, 6.164, 6.522], [-4.272, 3.704, 7.445], [-10.206, 3.704, 7.445], [-4.272, 0.404, 7.445], [-10.206, 0.404, 7.445], [-1.091, 3.756, 8.256], [-7.026, 3.756, 8.256], [-1.092, 0.353, 8.255], [-7.026, 0.353, 8.255], [-2.704, 6.164, 8.518], [-8.638, 6.164, 8.518], [-5.642, 2.054, 9.151], [-11.576, 2.054, 9.151], [-2.988, 0.009, 9.166], [-8.923, 0.009, 9.166], [-2.988, 4.099, 9.167], [-8.922, 4.099, 9.167], [-0.289, 6.164, 9.259], [-6.223, 6.164, 9.259], [-3.253, 2.054, 9.793], [-9.187, 2.054, 9.793], [-4.758, 4.597, 10.318], [-10.692, 4.597, 10.318], [-4.758, 7.732, 10.318], [-10.692, 7.732, 10.318], [-1.81, 4.63, 10.919], [-7.74, 4.616, 10.928], [-1.813, 7.699, 10.923], [-7.741, 7.708, 10.928], [-0.322, 2.053, 11.467], [-6.207, 2.05, 11.476], [-3.274, 6.161, 11.961], [-9.224, 6.162, 11.961], [-5.971, 0.002, 12.045], [-0.035, 0.002, 12.038], [-5.97, 4.097, 12.042], [-0.036, 4.103, 12.036], [-2.74, 2.047, 12.205], [-8.646, 2.05, 12.16], [-5.704, 6.16, 12.598], [-11.64, 6.162, 12.628], [-4.219, 3.646, 13.257], [-10.09, 3.635, 13.141], [-4.226, 0.454, 13.274], [-10.088, 0.467, 13.145], [-1.328, 3.654, 13.738], [-7.201, 3.654, 13.812], [-1.329, 0.45, 13.74], [-7.204, 0.44, 13.814], [-2.835, 6.16, 14.343], [-8.63, 6.159, 14.317], [-5.67, 2.042, 14.785], [0.238, 2.053, 14.738], [-2.985, -0.043, 15.078], [-8.966, -0.034, 15.035], [-2.99, 4.142, 15.065], [-8.968, 4.136, 15.026], [-0.334, 6.162, 14.872], [-6.234, 6.149, 14.818], [-3.262, 2.052, 15.481], [-9.288, 2.056, 15.591], [-5.168, 4.298, 15.944], [-11.038, 4.324, 15.64], [-5.169, 7.964, 15.988], [-11.041, 8.007, 15.641], [-2.823, 14.414, 17.644], [-2.86, 10.303, 17.396], [-4.055, 8.24, 17.59], [-5.229, 14.425, 17.767], [-4.061, 12.391, 17.57], [-5.23, 10.315, 17.798], [-6.429, 8.263, 17.465], [-7.621, 14.408, 17.678], [-6.423, 12.366, 17.443], [-7.599, 10.305, 17.654], [-8.756, 8.216, 17.696], [-9.966, 14.409, 17.722], [-8.757, 12.372, 17.694], [-9.935, 10.295, 17.49], [-11.164, 8.222, 17.5], [-0.495, 14.41, 17.786], [-11.164, 12.365, 17.503], [-0.485, 10.296, 17.714], [-1.674, 8.238, 17.588], [-1.677, 12.359, 17.581], [-1.67, 15.098, 19.717], [-1.679, 10.976, 19.639], [-2.852, 8.929, 19.599], [-4.026, 15.09, 19.702], [-2.851, 13.032, 19.631], [-4.02, 10.982, 19.677], [-5.22, 8.915, 19.691], [-6.414, 15.098, 19.69], [-5.227, 13.031, 19.676], [-6.423, 10.986, 19.68], [-7.581, 8.924, 19.653], [-8.785, 15.089, 19.725], [-7.58, 13.033, 19.66], [-8.792, 10.976, 19.676], [-9.974, 8.927, 19.624], [-11.154, 15.092, 19.694], [-9.976, 13.025, 19.675], [-11.148, 10.973, 19.625], [-0.475, 8.914, 19.648], [-0.477, 13.011, 19.675], [-0.474, 7.55, 21.71], [-0.474, 11.66, 21.71], [-1.661, 9.605, 21.71], [-2.848, 7.55, 21.71], [-1.661, 13.714, 21.71], [-2.848, 11.66, 21.71], [-4.035, 9.605, 21.71], [-5.222, 7.55, 21.71], [-4.035, 13.714, 21.71], [-5.222, 11.66, 21.71], [-6.409, 9.605, 21.71], [-7.596, 7.55, 21.71], [-6.409, 13.714, 21.71], [-7.596, 11.66, 21.71], [-8.782, 9.605, 21.71], [-9.969, 7.55, 21.71], [-8.782, 13.714, 21.71], [-9.969, 11.66, 21.71], [-11.156, 9.605, 21.71], [-11.156, 13.714, 21.71], [-2.848, 14.399, 23.711], [-2.848, 10.29, 23.711], [-4.035, 8.235, 23.711], [-5.222, 14.399, 23.711], [-4.035, 12.345, 23.711], [-5.222, 10.29, 23.711], [-6.409, 8.235, 23.711], [-7.596, 14.399, 23.711], [-6.409, 12.345, 23.711], [-7.596, 10.29, 23.711], [-8.782, 8.235, 23.711], [-9.969, 14.399, 23.711], [-8.782, 12.345, 23.711], [-9.969, 10.29, 23.711], [-11.156, 8.235, 23.711], [-0.474, 14.399, 23.711], [-11.156, 12.345, 23.711], [-0.474, 10.29, 23.711], [-1.661, 8.235, 23.711], [-1.661, 12.345, 23.711]]}, "notes_on_the_results": {"warnings": ["The ceramic's top, from which the height is taken, is at its highest O, and 0.24 Å above the bare face's. Of the atoms in its outer 1 Å, 2 of 6 O have risen by 0.19 to 0.24 Å, 4 of 4 In have risen by 0.13 to 0.18 Å, 3 of 6 O have sunk by 0.11 to 0.12 Å and 4 of 4 La have sunk by 0.12 to 0.49 Å. The rest have kept their heights within 0.1 Å."]}, "run_times": ["search of a film's placings with PET-MAD (160 atoms): 381 s on 16 vCPUs (AMD EPYC).", "r²SCAN+rVV10 relaxation of a slab (160 atoms): 1,051 s on 60 vCPUs (AMD EPYC).", "r²SCAN+rVV10 relaxation of a slab, 4 runs (80 atoms): 57 to 748 s each on 16 vCPUs (AMD EPYC).", "r²SCAN+rVV10 levels of a slab (160 atoms): 218 s on 60 vCPUs (Intel Xeon)."]}